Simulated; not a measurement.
{"fragment": "CH3CHO", "formula": "C2H4O", "face": "CsCl-type RuSi(110)", "about": "Part of a network of reactions for the thermal atomic layer deposition of RuSi on itself. The slab was cut from the crystal at rev-vdW-DF2's lattice (a = 2.931 Å), and is 6.3 Å thick, with its lowest 50% of atoms held and Ru and Si outermost. In rev-vdW-DF2 it had the lowest surface energy of 8 endings of 5 low-index faces that aren't polar, each in its smallest cell, at chemical potentials midway between those of the film's equilibria with its two neighbouring solids. In rev-vdW-DF2's tests of this slab with Cl, CO and an adatom, a finer k-mesh than the energies' moved an energy of adsorption by up to 0.03 eV (1.5%), a wider cell (where the site was the same) by 0.02 eV (1.1%), and more held layers by 0.04 eV (2.2%), where the percentages are of those energies' mean size. The film is taken to be this form of the crystal, though it may grow in another, or be amorphous.", "method": "Plane-wave PAW DFT. rev-vdW-DF2 made the structures and vibrations, from starts that learned potentials proposed, and r²SCAN+rVV10, optB88-vdW and RPBE are single points on those structures. optB88-vdW is close kin to rev-vdW-DF2, so their agreement shows little, and RPBE has no dispersion, so it binds large fragments too weakly. A star marks what is adsorbed. Each fragment is alone in its cell on a clean face, where a film that grows is crowded and rough. Energies are electronic, with no zero-point energy unless they say so. The slab is Ru32Si32, with its lowest 32 atoms held, in a cell of 0.97 nm² by 22.5 Å, with a dipole correction. Its k-mesh is 2×2 shifted for structures and 3×3 for energies, which are extrapolated from a Gaussian smearing of 0.2 eV. Each energy had a search for lower electronic states. rev-vdW-DF2's also tested for a magnet, and the other methods have spin only where it found one. Free molecules and solids were relaxed in rev-vdW-DF2 too, in cells and meshes of their own, and each method has one cutoff for them and the slab. Atoms count as bonded within 1.22 times the sum of their covalent radii plus 0.1 Å, and hollows of different stacking aren't told apart. Wavenumbers are with the slab held still, so by the reduced mass the stretch of a bond to one of its atoms is too low, by up to about half where that atom is much the lighter.", "search": "The learned potential PET-MAD relaxed 112 starts, which were made by docking it at random sites. It then tried 64 changes to the lowest. Another learned potential relaxed 144 more starts. DFT relaxed 5 of the proposed structures.", "known_errors": ["Against 9 binding energies of H, O and small molecules on Ru, Rh and Ir, derived from measurements, the mean absolute error was 0.33 eV (29% of the mean size) in rev-vdW-DF2, 0.49 (43%) in r²SCAN+rVV10, 0.33 (29%) in optB88-vdW and 0.29 (25%) in RPBE. In rev-vdW-DF2, all of them were too strong. RPBE's error is mostly that of NH₃ and two alkanes, which it binds too weakly or not at all. In rev-vdW-DF2, 7 differences between them of over 0.2 eV (0.61 on average) were 25% off, and 100% had the right sign. So rev-vdW-DF2 missed our pass mark (0.2 eV and 25%, with differences under 50% off and 85% right in sign). Trends between faces are barely tested. No measured case had a halogen, a precursor or a large ligand, or was on Mo or a compound.", "A random 75 early fragments were searched again, about three times as hard and from another seed. In rev-vdW-DF2 that found a state over 0.1 eV lower (3% of a mean formation energy) in 6 of them, by at most 0.8 eV. The larger ones among them had had about 50 to 65 starts on PET-MAD, where later ones have 112."], "adsorption_energy_eV": {"reaction": "CH3CHO(g) → CH3CHO*", "rev-vdW-DF2": -0.74, "r²SCAN+rVV10": -0.81, "optB88-vdW": -0.85, "RPBE": 0.07, "range": "0.92 eV, 149% of their mean size (0.11 eV without RPBE)", "signs": "differ, but only by RPBE's"}, "formation_energy_eV": {"reaction": "2 CH4(g) + H2O(g) → CH3CHO* + 3 H2(g)", "rev-vdW-DF2": 1.8, "r²SCAN+rVV10": 2.06, "optB88-vdW": 1.63, "RPBE": 2.77, "range": "1.14 eV, 55% of their mean size (0.43 eV without RPBE)", "signs": "agree"}, "desorption": {"about": "Whole, by detailed balance with an ideal gas, assuming that every collision sticks with no barrier, on 15 sites a nm². It may react sooner. The adsorbate's atoms vibrate harmonically on a rigid slab, with imaginary modes and those under 50 cm⁻¹ raised to that, which understates the entropy of what is loosely bound.", "°C": [200, 300, 400], "rev-vdW-DF2_zero_point_change_on_adsorbing_eV": 0.06, "free_energy_of_adsorption_at_10_Pa_eV": {"rev-vdW-DF2": [0.62, 0.9, 1.17], "r²SCAN+rVV10": [0.56, 0.83, 1.1], "optB88-vdW": [0.51, 0.79, 1.06]}, "log10_rate_constant_per_s": {"rev-vdW-DF2": [10.7, 11.9, 12.8], "r²SCAN+rVV10": [10.0, 11.4, 12.3], "optB88-vdW": [9.6, 11.0, 11.9], "range": [1.1, 0.9, 0.9]}, "unbound_at_this_structure_or_too_weakly_bound_for_a_rate_in": ["RPBE"]}, "in_rev-vdW-DF2": {"bonded": "C to 1 Ru; O to 1 Si", "bonds_to_the_slab_Å": {"C5–Ru(s)": [2.23], "O7–Si(s)": [1.69]}, "own_bonds_Å": {"C1–H2": 1.1, "C1–H3": 1.1, "C1–H4": 1.1, "C1–C5": 1.51, "C5–H6": 1.1, "C5–O7": 1.44}, "bader_charge_e": -0.94, "bader_charges_e": {"C1": 0.04, "H2": 0.0, "H3": -0.01, "H4": 0.01, "C5": 0.28, "H6": 0.02, "O7": -1.29}, "work_function_eV": {"clean": 5.14, "with_it": 5.09}, "d_band_centre_of_the_bonded_atoms_when_clean_eV": -1.33, "largest_move_of_a_slab_atom_Å": 0.55, "wavenumbers_cm-1": "79 107 164 232 266 384 419 642 773 907 1006 1055 1121 1283 1346 1411 1425 2912 2932 2978 3014", "poses_and_their_eV_above_it_on_the_structures_mesh": [["C to 1 Ru; O to 1 Si", 0.0], ["C to 1 Ru; O to 1 Ru and 1 Si", 0.03], ["C to 1 Ru; O to 1 Si", 0.03], ["C to 1 Ru; O to 1 Ru and 1 Si", 0.09], ["C to 1 Si; O to 1 Ru and 1 Si", 0.24]], "structure_Å": "C1 0.00 0.00 3.00; H2 -1.10 0.02 2.98; H3 0.33 -1.01 2.72; H4 0.34 0.19 4.04; C5 0.58 1.06 2.10; H6 0.25 2.07 2.41; O7 2.03 1.03 2.18; Ru(s) -0.03 1.11 -0.04; Si(s) 2.46 1.11 0.55"}, "run_times": ["a search for a fragment's poses with the learned potential PET-MAD (71 atoms): 251 s on 16 vCPUs (AMD EPYC).", "relaxations with a learned potential, and not DFT (71 atoms): 23 s on one shared H100.", "rev-vdW-DF2 relaxation of a slab, 6 runs (64 to 71 atoms): 22 to 190 s each on 16 vCPUs (AMD EPYC, Intel Xeon).", "rev-vdW-DF2 single point on a slab, with a search for lower electronic states, 4 runs (64 to 71 atoms): 13 to 971 s each on 16 vCPUs (AMD EPYC, Intel Xeon).", "r²SCAN+rVV10 single point on a slab, with a search for lower electronic states, 2 runs (64 to 71 atoms): 57 to 127 s each on 16 vCPUs (AMD EPYC, Intel Xeon).", "optB88-vdW single point on a slab, with a search for lower electronic states, 2 runs (64 to 71 atoms): 25 to 45 s each on 16 vCPUs (AMD EPYC, Intel Xeon).", "RPBE single point on a slab, with a search for lower electronic states, 2 runs (64 to 71 atoms): 15 to 96 s each on 16 vCPUs (AMD EPYC, Intel Xeon).", "rev-vdW-DF2 force constants of an adsorbate by finite differences in the DFT code, 2 runs (71 atoms): 161 to 630 s each on 16 vCPUs (AMD EPYC, Intel Xeon)."]}